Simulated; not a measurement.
{"material": "Sc₂Sb on 3C-SiC(110)", "family": "contacts to silicon carbide", "design": {"semiconductor": "3C-SiC", "face": "(110)", "contact": "Sc2Sb"}, "name": "Sc₂Sb on 3C-SiC(110)", "semiconductor": "3C-SiC", "semiconductor_face": "(110)", "contact": "Sc2Sb", "contact_structure": "relaxed from COD 8100587", "contact_space_group": "P4/nmm", "spin": "none, so any magnetic order is left out", "terminating_element": null, "segregated_element": null, "method": "Periodic cells of alternating semiconductor and contact, each with two interfaces and its own orientation of the contact, which takes the strain. The learned potential PET-MAD chose each cell's endings and arrangement. Our DFT code then relaxed all but the semiconductor's middle in r²SCAN (PAW, 480 eV). A barrier joins r²SCAN's Fermi level to the bulk's HSE06 band edges through the electrostatic potential in that middle, with spin–orbit coupling in the valence edge. It and the interface energy are means of the cell's two interfaces. The interface energy is against the bulk semiconductor and the strained contact, whose strain energy is the learned potential's, at the chemical potentials given, which are in the middle of any range that is left free, and against the pure element for any added atoms. That with no reservoir has each cell at the potentials that favour it least, of those that the two crystals allow. A relaxation has settled once its forces are under 0.12 eV/Å and the next step promises under 0.03 eV, or once they are under 0.35 eV/Å and two steps have gained under 0.03 eV.", "check_against_measurements": {"summary": "This method failed its comparison with measurements on such contacts. Against 8 published barriers of cleanly laid or reacted contacts on bare 6H-SiC, it was 0.39 eV off (root mean square), and 0.18 eV too high on average. Seven more, on oxygen-covered 3C-SiC, were 0.71 eV too low. Over all 15, the difference between two contacts was 0.51 eV off, which is worse than the 0.41 eV of predicting none, and had the right sign in only 12 of 23 pairs that differ by 0.2 eV or more. Most compounds, and interface energies, are unchecked. The calculated gaps are 0.11 to 0.14 eV under the measured ones in Hara's thesis (Kyoto University). So these values are this method's, and aren't known to be a real contact's.", "properties": {}}, "notes": ["with one cell, the barrier is that of the arrangement found, and another search could give a different one", "every interface is clean and at 0 K; the search lets the outer 3 to 4 Å of each crystal mix, which for a reactive metal can take up most or all of the contact, as that may be only 11 Å thick", "the search is short and can miss the lowest arrangement, and the barriers have no image lowering or band bending", "the k-mesh is shifted to leave out the zone's centre, so states at a band's very edge aren't sampled; a negative barrier means that the Fermi level lies in the band, and its size is rough", "VASP supplied the band edges' small steps from the k-mesh to the true extrema, and the spin–orbit shift"], "electron_barrier_eV": 0.55, "hole_barrier_eV": 1.67, "hse06_band_gap_eV": 2.22, "interface_energy_J_per_m2": 1.11, "interface_energy_with_no_reservoir_J_per_m2": 1.72, "values_are": "means over the cells", "cells_without_a_result": 0, "barrier_standard_error_eV": 0.27, "barrier_standard_error_is": "from the 0.27 eV by which such a contact's cells usually scatter", "chemical_potentials_against_the_elements_eV": {"Si": -0.36, "C": -0.36, "Sc": -0.69, "Sb": -1.37}, "cells": [{"contact_face": "(001)", "contact_strains_percent": [3.2, -2.7], "area_angstrom2": 53.6, "formula": "C56Sb12Sc30Si56", "electron_barrier_eV": 0.55, "hole_barrier_eV": 1.67, "interface_energy_J_per_m2": 1.11, "k_mesh": [6, 4, 1], "largest_force_eV_per_angstrom": 0.113, "relaxation_settled": true, "thickest_mixed_layer_angstrom": 0.0, "contact_atoms": 42, "contact_atoms_over_3.6_angstrom_from_the_semiconductors": 30, "structure_from_the_learned_potential": {"lattice_angstrom": [[-6.157, 0.0, 0.0], [-3.079, -8.707, 0.0], [-1.539, 2.174, 39.638]], "species": ["Sc", "Sc", "Sc", "Sb", "Sb", "Sb", "Sc", "Sc", "Sc", "Sc", "Sc", "Sc", "C", "C", "C", "C", "Si", "Si", "Si", "Si", "Si", "Si", "C", "C", "Si", "Si", "C", "C", "C", "C", "C", "C", "Si", "Si", "Si", "Si", "Si", "C", "Si", "C", "Si", "C", "Si", "C", "Si", "C", "Si", "C", "Si", "C", "Si", "C", "Si", "C", "Si", "C", "Si", "C", "Si", "C", "Si", "C", "Si", "C", "Si", "C", "Si", "C", "Si", "C", "Si", "C", "Si", "C", "Si", "C", "Si", "C", "Si", "C", "Si", "C", "Si", "C", "Si", "C", "Si", "C", "Si", "C", "Si", "C", "Si", "C", "Si", "C", "Si", "C", "Si", "C", "Si", "Si", "Si", "Si", "C", "C", "C", "C", "C", "C", "Si", "Si", "C", "C", "Si", "Si", "Si", "Si", "Si", "Si", "C", "C", "C", "C", "Sc", "Sc", "Sc", "Sc", "Sc", "Sc", "Sb", "Sb", "Sb", "Sc", "Sc", "Sc", "Sc", "Sc", "Sc", "Sb", "Sb", "Sb", "Sc", "Sc", "Sc", "Sc", "Sc", "Sc", "Sb", "Sb", "Sb", "Sc", "Sc", "Sc"], "cartesian_positions_angstrom": [[-3.078, -5.389, -14.736], [-6.156, -2.394, -14.718], [-6.157, -8.187, -14.67], [-6.157, -5.314, -14.287], [-3.079, -2.399, -14.166], [-3.079, -8.237, -14.105], [-4.625, -3.964, -12.167], [-1.532, -3.959, -12.166], [-1.539, -0.965, -11.922], [-4.617, -0.968, -11.918], [-6.158, -6.677, -11.558], [-3.078, -6.647, -11.516], [-7.691, -7.669, -10.07], [-4.62, -7.669, -10.071], [-1.539, -3.128, -10.07], [-4.618, -3.129, -10.069], [-6.157, -4.211, -9.982], [-3.078, -4.193, -9.968], [-6.155, -0.08, -9.908], [-3.076, -0.085, -9.902], [-7.696, -6.542, -8.52], [-4.621, -6.542, -8.521], [-3.08, -5.453, -8.533], [-6.158, -5.451, -8.53], [-1.538, -2.182, -8.471], [-4.619, -2.182, -8.471], [-6.157, -1.11, -8.381], [-3.079, -1.112, -8.377], [-7.696, -7.601, -6.947], [-4.618, -7.601, -6.947], [-4.618, -3.287, -6.943], [-1.539, -3.287, -6.943], [-3.079, -4.368, -6.942], [-6.157, -4.368, -6.941], [-3.078, -8.692, -6.896], [-6.157, -8.692, -6.894], [-7.696, -6.525, -5.389], [-6.157, -1.09, -5.382], [-4.618, -6.525, -5.389], [-3.079, -1.091, -5.381], [-4.618, -2.185, -5.392], [-6.157, -5.442, -5.396], [-1.539, -2.185, -5.392], [-3.079, -5.443, -5.397], [-6.157, -4.354, -3.848], [-7.696, -7.619, -3.848], [-3.079, -4.354, -3.848], [-4.618, -7.619, -3.848], [-3.079, 0.0, -3.848], [-4.618, -3.265, -3.848], [0.0, 0.0, -3.848], [-1.539, -3.265, -3.848], [-4.618, -2.177, -2.309], [-6.157, -5.442, -2.309], [-1.539, -2.177, -2.309], [-3.079, -5.442, -2.309], [-4.618, -6.531, -2.309], [-3.079, -1.088, -2.309], [-7.696, -6.531, -2.309], [-6.157, -1.088, -2.309], [-3.079, 0.0, -0.77], [-4.618, -3.265, -0.77], [0.0, 0.0, -0.77], [-1.539, -3.265, -0.77], [-3.079, -4.354, -0.77], [-4.618, -7.619, -0.77], [-6.157, -4.354, -0.77], [-7.696, -7.619, -0.77], [-4.618, -6.531, 0.77], [-3.079, -1.088, 0.77], [-7.696, -6.531, 0.77], [-6.157, -1.088, 0.77], [-1.539, -2.177, 0.77], [-3.079, -5.442, 0.77], [-4.618, -2.177, 0.77], [-6.157, -5.442, 0.77], [-3.079, -4.354, 2.309], [-4.618, -7.619, 2.309], [-6.157, -4.354, 2.309], [-7.696, -7.619, 2.309], [0.0, 0.0, 2.309], [-1.539, -3.265, 2.309], [-3.079, 0.0, 2.309], [-4.618, -3.265, 2.309], [-1.539, -2.177, 3.848], [-3.079, -5.442, 3.848], [-4.618, -2.177, 3.848], [-6.157, -5.442, 3.848], [-7.696, -6.531, 3.848], [-6.157, -1.088, 3.848], [-4.618, -6.531, 3.848], [-3.079, -1.088, 3.848], [0.0, -0.01, 5.393], [-1.539, -3.268, 5.394], [-3.078, -0.01, 5.393], [-4.618, -3.268, 5.394], [-6.157, -4.35, 5.39], [-7.696, -7.623, 5.38], [-3.079, -4.35, 5.39], [-4.618, -7.623, 5.379], [-4.618, -6.518, 6.894], [-7.696, -6.518, 6.895], [-4.617, -2.194, 6.94], [-1.539, -2.194, 6.94], [-6.157, -1.113, 6.943], [-3.079, -1.113, 6.943], [-3.079, -5.428, 6.947], [-6.157, -5.428, 6.947], [-4.618, -7.647, 8.376], [-7.696, -7.644, 8.379], [-3.078, -8.717, 8.471], [-6.159, -8.716, 8.471], [-4.618, -3.277, 8.526], [-1.54, -3.28, 8.53], [-3.081, -4.368, 8.52], [-6.155, -4.367, 8.52], [-4.616, -6.615, 9.895], [-7.695, -6.613, 9.903], [-1.54, -2.022, 9.966], [-4.618, -2.041, 9.979], [-6.157, -0.96, 10.067], [-3.08, -0.96, 10.066], [-6.152, -5.497, 10.068], [-3.082, -5.497, 10.069], [-7.697, -4.475, 11.518], [-4.618, -4.509, 11.568], [-6.152, -7.494, 11.914], [-3.075, -7.494, 11.919], [-6.148, -1.783, 12.166], [-3.084, -1.785, 12.168], [-7.695, -6.061, 14.103], [-1.54, -0.223, 14.166], [-4.617, -3.135, 14.29], [-4.617, -6.011, 14.667], [-4.619, -0.212, 14.72], [-1.537, -3.214, 14.732], [-7.693, -6.051, 17.09], [-4.614, -3.149, 17.166], [-1.536, -0.238, 17.132], [-1.539, -3.148, 17.655], [-4.617, -0.238, 17.65], [-4.617, -6.052, 17.634], [-3.077, -4.604, 19.818], [-6.156, -1.693, 19.818], [-6.156, -7.498, 19.818], [-6.157, -4.603, 19.82], [-3.078, -1.693, 19.821], [-3.078, -7.498, 19.821], [-7.697, -6.052, 22.002], [-4.619, -3.148, 21.982], [-1.54, -0.238, 21.989], [-1.54, -3.149, 22.473], [-4.618, -0.238, 22.507], [-4.618, -6.05, 22.549]]}, "structure_relaxed_in_r2scan": {"lattice_angstrom": [[-6.157, 0.0, 0.0], [-3.079, -8.707, 0.0], [-1.534, 2.187, 39.61]], "species": ["Sc", "Sc", "Sc", "Sb", "Sb", "Sb", "Sc", "Sc", "Sc", "Sc", "Sc", "Sc", "C", "C", "C", "C", "Si", "Si", "Si", "Si", "Si", "Si", "C", "C", "Si", "Si", "C", "C", "C", "C", "C", "C", "Si", "Si", "Si", "Si", "Si", "C", "Si", "C", "Si", "C", "Si", "C", "Si", "C", "Si", "C", "Si", "C", "Si", "C", "Si", "C", "Si", "C", "Si", "C", "Si", "C", "Si", "C", "Si", "C", "Si", "C", "Si", "C", "Si", "C", "Si", "C", "Si", "C", "Si", "C", "Si", "C", "Si", "C", "Si", "C", "Si", "C", "Si", "C", "Si", "C", "Si", "C", "Si", "C", "Si", "C", "Si", "C", "Si", "C", "Si", "C", "Si", "Si", "Si", "Si", "C", "C", "C", "C", "C", "C", "Si", "Si", "C", "C", "Si", "Si", "Si", "Si", "Si", "Si", "C", "C", "C", "C", "Sc", "Sc", "Sc", "Sc", "Sc", "Sc", "Sb", "Sb", "Sb", "Sc", "Sc", "Sc", "Sc", "Sc", "Sc", "Sb", "Sb", "Sb", "Sc", "Sc", "Sc", "Sc", "Sc", "Sc", "Sb", "Sb", "Sb", "Sc", "Sc", "Sc"], "cartesian_positions_angstrom": [[-3.072, -5.422, -14.708], [-6.156, -2.412, -14.699], [-6.169, -8.201, -14.659], [-6.158, -5.331, -14.278], [-3.08, -2.415, -14.161], [-3.077, -8.27, -14.057], [-4.613, -3.99, -12.173], [-1.552, -3.992, -12.174], [-1.534, -1.039, -11.887], [-4.62, -1.034, -11.89], [-6.152, -6.683, -11.56], [-3.075, -6.632, -11.516], [-7.692, -7.664, -10.08], [-4.619, -7.665, -10.081], [-1.54, -3.116, -10.081], [-4.619, -3.117, -10.082], [-6.159, -4.22, -10.002], [-3.079, -4.214, -9.982], [-6.155, -0.092, -9.919], [-3.078, -0.106, -9.927], [-7.695, -6.535, -8.53], [-4.62, -6.535, -8.53], [-3.079, -5.447, -8.512], [-6.157, -5.44, -8.52], [-1.539, -2.176, -8.48], [-4.618, -2.177, -8.48], [-6.157, -1.099, -8.375], [-3.079, -1.101, -8.375], [-7.696, -7.599, -6.945], [-4.619, -7.599, -6.946], [-4.618, -3.28, -6.942], [-1.539, -3.28, -6.942], [-3.079, -4.367, -6.943], [-6.157, -4.366, -6.944], [-3.078, -8.69, -6.9], [-6.157, -8.692, -6.9], [-7.696, -6.524, -5.395], [-6.157, -1.088, -5.377], [-4.618, -6.524, -5.395], [-3.079, -1.088, -5.377], [-4.618, -2.182, -5.396], [-6.157, -5.44, -5.391], [-1.539, -2.182, -5.396], [-3.079, -5.44, -5.39], [-6.157, -4.354, -3.848], [-7.696, -7.619, -3.848], [-3.079, -4.354, -3.848], [-4.618, -7.619, -3.848], [-3.079, 0.0, -3.848], [-4.618, -3.265, -3.848], [0.0, 0.0, -3.848], [-1.539, -3.265, -3.848], [-4.618, -2.177, -2.309], [-6.157, -5.442, -2.309], [-1.539, -2.177, -2.309], [-3.079, -5.442, -2.309], [-4.618, -6.531, -2.309], [-3.079, -1.088, -2.309], [-7.696, -6.531, -2.309], [-6.157, -1.088, -2.309], [-3.079, 0.0, -0.77], [-4.618, -3.265, -0.77], [0.0, 0.0, -0.77], [-1.539, -3.265, -0.77], [-3.079, -4.354, -0.77], [-4.618, -7.619, -0.77], [-6.157, -4.354, -0.77], [-7.696, -7.619, -0.77], [-4.618, -6.531, 0.77], [-3.079, -1.088, 0.77], [-7.696, -6.531, 0.77], [-6.157, -1.088, 0.77], [-1.539, -2.177, 0.77], [-3.079, -5.442, 0.77], [-4.618, -2.177, 0.77], [-6.157, -5.442, 0.77], [-3.079, -4.354, 2.309], [-4.618, -7.619, 2.309], [-6.157, -4.354, 2.309], [-7.696, -7.619, 2.309], [0.0, 0.0, 2.309], [-1.539, -3.265, 2.309], [-3.079, 0.0, 2.309], [-4.618, -3.265, 2.309], [-1.539, -2.177, 3.848], [-3.079, -5.442, 3.848], [-4.618, -2.177, 3.848], [-6.157, -5.442, 3.848], [-7.696, -6.531, 3.848], [-6.157, -1.088, 3.848], [-4.618, -6.531, 3.848], [-3.079, -1.088, 3.848], [-0.0, -0.006, 5.396], [-1.539, -3.263, 5.39], [-3.078, -0.006, 5.396], [-4.617, -3.263, 5.392], [-6.157, -4.347, 5.395], [-7.696, -7.618, 5.378], [-3.078, -4.347, 5.395], [-4.618, -7.618, 5.377], [-4.618, -6.515, 6.9], [-7.696, -6.513, 6.901], [-4.617, -2.189, 6.944], [-1.539, -2.19, 6.943], [-6.156, -1.104, 6.943], [-3.078, -1.104, 6.943], [-3.079, -5.423, 6.946], [-6.156, -5.422, 6.946], [-4.617, -7.632, 8.376], [-7.696, -7.63, 8.376], [-3.077, -8.708, 8.481], [-6.157, -8.708, 8.481], [-4.617, -3.264, 8.521], [-1.539, -3.27, 8.512], [-3.08, -4.358, 8.531], [-6.155, -4.358, 8.53], [-4.616, -6.635, 9.927], [-7.694, -6.622, 9.92], [-1.539, -2.038, 9.983], [-4.619, -2.044, 10.003], [-6.157, -0.939, 10.083], [-3.079, -0.94, 10.083], [-6.152, -5.487, 10.082], [-3.079, -5.488, 10.082], [-7.692, -4.456, 11.518], [-4.613, -4.506, 11.566], [-6.158, -7.561, 11.892], [-3.072, -7.567, 11.889], [-6.169, -1.813, 12.176], [-3.073, -1.811, 12.175], [-7.692, -6.089, 14.06], [-1.54, -0.235, 14.164], [-4.617, -3.15, 14.284], [-4.627, -6.021, 14.664], [-4.614, -0.23, 14.703], [-1.531, -3.242, 14.713], [-7.69, -6.038, 17.057], [-4.624, -3.174, 17.139], [-1.541, -0.244, 17.129], [-1.552, -3.143, 17.646], [-4.621, -0.242, 17.63], [-4.607, -6.066, 17.624], [-3.08, -4.61, 19.821], [-6.173, -1.694, 19.819], [-6.144, -7.499, 19.818], [-6.158, -4.609, 19.797], [-3.094, -1.694, 19.798], [-3.066, -7.5, 19.801], [-7.685, -6.064, 21.993], [-4.63, -3.142, 21.971], [-1.542, -0.242, 21.987], [-1.546, -3.173, 22.478], [-4.619, -0.242, 22.487], [-4.612, -6.036, 22.561]]}}], "notes_on_the_results": {"notes": ["the search could add or remove atoms at the chemical potentials given, as if from a reservoir, and the interface energy includes what that gained; had the two crystals been their only source, with pure elements left over, the same cells would give 1.72 J/m², or less if those elements reacted in turn"]}, "run_times": ["structure search with the learned potential PET-MAD (154 atoms): 798 s on 16 vCPUs (AMD EPYC).", "r²SCAN relaxation in our DFT code (154 atoms): 165 s on 16 vCPUs (Intel Xeon).", "r²SCAN single point in our DFT code (154 atoms): 829 s on 16 vCPUs (Intel Xeon)."]}